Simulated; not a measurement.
{"formula": "YHfZn17", "space_group": "R3m", "property": "optical response and colour of a metal", "method": {"name": "r²SCAN", "program": "dft", "known_error": "In our tests on 21 metals, its reflectance near 633 nm missed the measured one by 4 percentage points in the median, but by 19 to 28 in copper, TiN and AuAl₂, and in an earlier test by 38 in VN."}, "notes": ["The spectrum is that of independent particles, without local fields or spin–orbit coupling. The free electrons' damping isn't calculated, but taken as 0.1 eV. The transitions between bands are smeared by 0.1 eV, and their lifetimes, which would smooth peaks and dips, are left out.", "A reflectance is a flat surface's at normal incidence, and the colour is that of its mirror reflection in daylight. They and ε are means over polarisations. The film is free-standing and has that mean ε, and the sunlight is AM1.5G. The sphere is far smaller than the wavelength, and a value for a range is a mean over photon energy.", "The lowest plasmon is taken as the first energy at which ε₁ rises through zero with an ε₂ under 2, or under 5 if that zero is sharp. The strongest peak of energy loss can lie far higher. Over 8 eV ε₁ often grazes zero, so the plasmon can be many eV wide, and another zero could have counted. Its energy hasn't been tested against measurement."], "structure": {"cell": {"a": 8.763, "c": 12.851}, "sites": [["Y", "3a", 0, 0, -0.0005], ["Hf", "3a", 0, 0, 0.3322], ["Zn", "3a", 0, 0, 0.5599], ["Zn", "3a", 0, 0, 0.7601], ["Zn", "9b", 0.1662, 0.8338, 0.1482], ["Zn", "9b", 0.17, 0.83, 0.4992], ["Zn", "9b", 0.1765, 0.8235, 0.8452], ["Zn", "18c", 0.0355, 0.3658, 0.331]], "relaxed_in": "r²SCAN", "starting_structure": "a calculated one from the Alexandria database"}, "values": {"unscreened_plasma_energy_of_free_electrons_eV": 4.09, "least_unscreened_plasma_energy_over_polarisations_eV": 4.02, "polarisation_of_plasmon_and_onset": "none, as they are those of the mean ε", "lowest_plasmon_eV": 12.88, "interband_onset_eV": null, "reflectance_percent": {"450 nm": 63, "550 nm": 59, "633 nm": 59, "650 nm": 59}, "permittivity_at_633_nm": {"ε1": 2.9, "ε2": 30}, "interband_ε2": {"0.5 eV": 68, "0.75 eV": 61, "1 eV": 45, "1.25 eV": 32, "1.5 eV": 29, "2 eV": 30, "3 eV": 27, "5 eV": 5.9}, "colour_CIELAB": {"L*": 81, "a*": 2, "b*": -3, "C*": 4}, "sunlight_absorbed_by_an_opaque_piece_percent": 37, "daylight_through_a_10_nm_film_percent": 14, "width_of_hyperbolic_range_eV": 0.0, "absorption_of_a_small_sphere_in_water_um2_per_um3": {"400 to 700 nm": 8.7, "700 to 1350 nm": 4.2}, "mean_interband_ε2_from_800_to_2500_nm": 45}, "ground_state": {"method": "r²SCAN", "program": "dft", "energy_above_hull_meV_per_atom": 12, "magnetic_order": "none"}, "notes_on_the_results": {"notes": ["The free electrons' plasma energy is 4.09 eV (4.0 across c and 4.2 along c). The mean ε₁ first rises through zero at 1.36 eV, but with an ε₂ of 30 that is too damped to count as a plasmon. The lowest zero that is sharp, or has little loss, is the plasmon at 12.88 eV.", "The mean ε₂ of the transitions between bands is already over 1 at 0.3 eV, the lowest energy that is looked at, so no onset is given. A clear window, in which it stays under 1 just above the plasmon, is looked for only where the plasmon lies under 5 eV.", "At 633 nm, depending on the polarisation, it reflects 60% across c and 56% along c, a contrast of 3 points by the unrounded values.", "The absorption of a small sphere of it in water has no strong, clear peak between 0.5 and 5 eV, but rises to 52 μm² per μm³ by 5 eV. The sphere's plasmon needs ε₁ near −3.5 and a small ε₂."]}, "run_times": {"this_property": ["r²SCAN single point with independent-particle optics (19 atoms, 200 k-points, 219 bands, k·p interpolation between the k-points): 5.2 min on 4 vCPUs (AMD EPYC)."]}}